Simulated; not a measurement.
{"reaction": "Cr(iPr-amd)3 → Cr(iPr-amd)2 + iPr-amd", "what": "Loss of iPr-amd from tris(N,N'-diisopropylacetamidinato)chromium as a radical, in the gas", "ligands": {"iPr-amd": "N,N'-diisopropylacetamidinato"}, "about": "Each species is calculated as one uncharged molecule in vacuum, in its lowest form found, whatever its form in a real solid, liquid or vapour. Molecules are chosen to fill series, and some have never been made.", "series": ["Loss of iPr-amd from M(iPr-amd)3 as a radical, in the gas", "Loss of X from CrX3 as a radical, in the gas"], "method": {"program": "The DFT code, in Gaussian basis sets, with all electrons and scalar relativity (X2C).", "structures": "Shapes, conformers and spins were searched with the learned potential OrbMol-v2. The lowest few of each spin were then relaxed in PBE0-D3(BJ), which also gave the harmonic vibrations. That used x2c-TZVPPall on C and H, and the energies' basis on other atoms.", "energies": "Single points on those structures, each with a search for lower electronic states, in x2c-TZVPPall (quadruple zeta from K on) with added diffuse functions, and with no counterpoise correction. Open shells are unrestricted, and so is a singlet where that lowers it. Each species has the spin that is lowest in ωB97M-V, which is the main method. ωB97M(2) is a double hybrid. Its second-order term can fail badly for a partly filled d shell, above all in the first row.", "thermal_terms": "An ideal gas at 1 bar, of rigid rotors with PBE0-D3(BJ)'s unscaled harmonic vibrations. The entropy of modes under about 100 cm⁻¹ is damped by Grimme's formula. Only one conformer counts, so entropies and free energies of floppy molecules are rough. All the methods share these terms, and the spin–orbit shift.", "charges_and_bond_orders": "Intrinsic charges and spin populations come from the DFT code's own form of intrinsic atomic orbitals, and bond orders are Wiberg–Mayer indices in similar orbitals.", "spin_orbit_coupling": "Only degenerate radicals' first-order lowering is counted, from their PBE0 orbitals, or for a free atom from the DFT code's built-in PBE atom."}, "check_against_measurements": "This reaction counts as unchecked, as the check had too few cases like it. On 30 measured transition metals' bond enthalpies (nearly all to F, Cl or methyl, and none of them to Zr or Hf), ωB97M-V is off by a mean of 18 kJ/mol (4.8%), and passes the marks that were set beforehand.", "check_of_the_search": "Of 139 random reactions that were searched again, with 2.5 times the effort and other random starts, 0 of 263 species and 2 of 32 saddles came out over 4 kJ/mol lower. The largest fall in a barrier was 41 kJ/mol (13%). The reaction enthalpies moved by a mean of 0.1 kJ/mol (0.04%). That leaves out 1 whose repeat hadn't ended.", "products_less_reactants": {"enthalpy_at_298_K_kJ_per_mol": {"ωB97M-V": 303.6, "PBE0-D3(BJ)": 274.5, "r²SCAN-D4": 309.1, "ωB97M(2)": 318.7}, "agreement": "The 4 values agree on its sign. They span 44 kJ/mol, or 15% of ωB97M-V's.", "its_parts_kJ_per_mol": {"ωB97M-V electronic energy": 316.6, "spin–orbit shift": 0.0, "PBE0-D3(BJ) zero-point energy": -16.1, "heating to 298 K": 3.1}, "PBE0-D3(BJ)_entropy_at_298_K_J_per_mol_K": 262, "ωB97M-V_Gibbs_energy_at_1_bar_kJ_per_mol": {"298 K": 225, "500 K": 173, "700 K": 121}, "D3(BJ)_dispersion's_part_of_PBE0's_value_kJ_per_mol": 73.2}, "the_broken_bond_in_PBE0-D3(BJ)": {"ligand": "iPr-amd", "binds": "by 2 of its 2 possible donor atoms", "distances_Å": {"Cr–N": [2.069, 2.077]}, "sum_of_those_bonds'_orders": 0.8, "ligand's_intrinsic_charge_e": -0.47, "ligand's_Bader_charge_e": -0.6, "electronic_energy_to_part_the_unrelaxed_fragments_kJ_per_mol": 428, "their_relaxation_afterwards_kJ_per_mol": {"the rest": -106, "the ligand": -34}}, "ceilings_on_the_rate": {"method": "A rough ceiling, as no path was searched: the equilibrium constant, times the rate at which the two products would rejoin if every collision of hard spheres 5 Å across did so, and at most kT/h. A barrier to rejoining, a change of spin or the need to line up makes the real rate lower, perhaps by powers of ten. It's the forward rate alone, in the high-pressure limit, so a small molecule at a reactor's pressure can be far slower, and a surface far faster. The rates aren't checked against measurements, and an error of 10 kJ/mol changes one 8-fold at 300 °C. The methods share their entropies, whose error can be tenfold too, and isn't in the spread.", "200 °C": {"log10_of_the_rate_per_s": {"ωB97M-V": -10.2, "PBE0-D3(BJ)": -7.0, "r²SCAN-D4": -10.9, "ωB97M(2)": -11.9}, "spread_across_methods_in_powers_of_ten": 4.9, "in_ωB97M-V": {"set_by": "the products' parting", "ΔH_kJ_per_mol": 302, "log10_of_the_prefactor_of_exp(−ΔH/RT)_per_s": 23.1}}, "300 °C": {"log10_of_the_rate_per_s": {"ωB97M-V": -4.5, "PBE0-D3(BJ)": -1.8, "r²SCAN-D4": -5.0, "ωB97M(2)": -5.8}, "spread_across_methods_in_powers_of_ten": 4.0, "in_ωB97M-V": {"set_by": "the products' parting", "ΔH_kJ_per_mol": 301, "log10_of_the_prefactor_of_exp(−ΔH/RT)_per_s": 23.0}}, "400 °C": {"log10_of_the_rate_per_s": {"ωB97M-V": -0.4, "PBE0-D3(BJ)": 1.8, "r²SCAN-D4": -0.8, "ωB97M(2)": -1.6}, "spread_across_methods_in_powers_of_ten": 3.4, "in_ωB97M-V": {"set_by": "the products' parting", "ΔH_kJ_per_mol": 300, "log10_of_the_prefactor_of_exp(−ΔH/RT)_per_s": 22.9}}}, "species": [{"species": "Cr(iPr-amd)3", "name": "tris(N,N'-diisopropylacetamidinato)chromium", "formula": "C24H51CrN6", "spin": "quartet", "⟨S²⟩_in_ωB97M-V": 3.774, "spins_tried": ["doublet", "quartet"], "starts_relaxed": {"by the learned potential": 70, "by DFT, until clearly higher": 3}, "in_PBE0-D3(BJ)": {"bonds_to_the_centre": [{"ligand": "iPr-amd", "count": 1, "binds": "by 2 of its 2 possible donor atoms", "distances_Å": {"Cr–N": [2.069, 2.077]}, "sum_of_those_bonds'_orders": 0.8, "ligand's_intrinsic_charge_e": -0.47}, {"ligand": "iPr-amd", "count": 2, "binds": "by 2 of its 2 possible donor atoms", "distances_Å": {"Cr–N": [2.04, 2.072]}, "sum_of_those_bonds'_orders": 0.84, "ligand's_intrinsic_charge_e": -0.44}], "angles_degrees": {"N–Cr–N": [64, 92, 93, 100, 102, 107, 157, 164]}, "centre's_charge_e": {"intrinsic": 1.34, "Bader": 1.78}, "centre's_intrinsic_spin_population": 3.03, "dipole_moment_D": 0.1, "highest_filled_level_eV": -5.2, "orbital_gap_eV": 4.96, "zero_point_energy_kJ_per_mol": 1932.8, "entropy_at_298_K_J_per_mol_K": 954, "strongest_harmonic_infrared_bands_[cm⁻¹,km/mol]": [[1262, 239], [1463, 206], [1588, 460], [1596, 832], [3131, 322]], "atoms_Å": "Cr 0.000 0.000 0.000; C -3.594 0.449 0.950; C -2.923 -0.838 1.408; C -2.796 -0.870 2.926; N -1.646 -1.014 0.758; C -1.238 -2.155 0.230; C -1.928 -3.477 0.401; N -0.118 -2.014 -0.459; C 0.606 -3.139 -1.003; C 2.084 -3.067 -0.650; C 0.419 -3.249 -2.512; H -4.568 0.561 1.430; H -3.737 0.449 -0.131; H -2.979 1.310 1.209; H -3.594 -1.655 1.117; H -2.134 -0.072 3.267; H -2.381 -1.821 3.262; H -3.770 -0.732 3.401; H -2.885 -3.379 0.904; H -2.087 -3.960 -0.564; H -1.305 -4.143 1.003; H 0.218 -4.065 -0.560; H 2.226 -3.042 0.431; H 2.528 -2.164 -1.070; H 2.615 -3.933 -1.051; H -0.635 -3.374 -2.767; H 0.972 -4.102 -2.912; H 0.781 -2.346 -3.005; C -0.780 2.520 2.810; C -0.209 2.949 1.465; C 1.276 3.259 1.592; N -0.444 1.935 0.470; C -1.174 2.097 -0.615; C -1.932 3.355 -0.919; N -1.164 1.017 -1.380; C -2.021 0.857 -2.532; C -1.440 1.510 -3.781; C -2.281 -0.617 -2.778; H -0.540 3.248 3.589; H -1.864 2.412 2.765; H -0.358 1.556 3.096; H -0.716 3.875 1.166; H 1.677 3.634 0.650; H 1.450 4.011 2.365; H 1.822 2.354 1.858; H -2.546 3.650 -0.067; H -2.578 3.237 -1.785; H -1.236 4.172 -1.124; H -2.995 1.326 -2.332; H -1.247 2.572 -3.625; H -0.493 1.037 -4.050; H -2.125 1.407 -4.627; H -2.738 -1.081 -1.904; H -1.344 -1.136 -2.976; H -2.943 -0.753 -3.636; C 2.347 0.032 3.633; C 1.961 -0.968 2.548; C 0.838 -1.866 3.033; N 1.574 -0.321 1.316; C 2.448 0.079 0.406; C 3.937 0.072 0.587; N 1.855 0.477 -0.702; C 2.535 1.020 -1.849; C 2.049 2.430 -2.157; C 2.348 0.116 -3.060; H 3.155 0.687 3.304; H 2.674 -0.485 4.539; H 1.493 0.662 3.889; H 2.832 -1.614 2.365; H -0.060 -1.278 3.222; H 0.592 -2.617 2.282; H 1.124 -2.373 3.957; H 4.228 -0.423 1.510; H 4.316 1.096 0.617; H 4.424 -0.436 -0.246; H 3.610 1.079 -1.640; H 0.975 2.419 -2.340; H 2.247 3.100 -1.321; H 2.550 2.826 -3.043; H 2.792 -0.866 -2.892; H 1.282 -0.026 -3.250; H 2.804 0.552 -3.951"}}, {"species": "Cr(iPr-amd)2", "name": "bis(N,N'-diisopropylacetamidinato)chromium", "formula": "C16H34CrN4", "spin": "quintet", "⟨S²⟩_in_ωB97M-V": 6.012, "spins_tried": ["singlet", "triplet", "quintet"], "starts_relaxed": {"by the learned potential": 86, "by DFT, until clearly higher": 7}, "in_PBE0-D3(BJ)": {"bonds_to_the_centre": [{"ligand": "iPr-amd", "count": 2, "binds": "by 2 of its 2 possible donor atoms", "distances_Å": {"Cr–N": [2.07, 2.075]}, "sum_of_those_bonds'_orders": 0.77, "ligand's_intrinsic_charge_e": -0.53}], "angles_degrees": {"N–Cr–N": [64, 116, 118, 170]}, "centre's_charge_e": {"intrinsic": 1.06, "Bader": 1.36}, "centre's_intrinsic_spin_population": 4.01, "dipole_moment_D": 0.08, "highest_filled_level_eV": -4.79, "orbital_gap_eV": 4.48, "zero_point_energy_kJ_per_mol": 1283.9, "entropy_at_298_K_J_per_mol_K": 749, "strongest_harmonic_infrared_bands_[cm⁻¹,km/mol]": [[1262, 140], [1465, 167], [1584, 1263], [3121, 173], [3128, 189]], "atoms_Å": "Cr 0.000 0.000 0.000; C -0.137 1.077 -3.593; C -1.435 0.603 -2.950; C -2.394 1.760 -2.717; N -1.153 -0.088 -1.716; C -1.374 -1.383 -1.549; C -2.119 -2.224 -2.546; N -0.853 -1.844 -0.421; C -1.057 -3.190 0.057; C -0.011 -4.151 -0.496; C -1.062 -3.194 1.576; H 0.410 1.725 -2.906; H 0.506 0.227 -3.831; H -0.329 1.634 -4.513; H -1.918 -0.082 -3.656; H -1.957 2.489 -2.033; H -2.627 2.272 -3.653; H -3.326 1.404 -2.274; H -1.532 -2.325 -3.461; H -3.068 -1.758 -2.813; H -2.317 -3.221 -2.164; H -2.045 -3.550 -0.260; H 0.991 -3.823 -0.217; H -0.162 -5.164 -0.113; H -0.054 -4.188 -1.587; H -1.240 -4.199 1.965; H -0.104 -2.845 1.962; H -1.838 -2.529 1.959; C 1.759 -1.041 3.647; C 2.361 -0.684 2.292; C 2.785 -1.928 1.531; N 1.445 0.086 1.487; C 1.366 1.408 1.533; C 2.105 2.269 2.517; N 0.544 1.899 0.618; C 0.129 3.279 0.595; C -1.363 3.383 0.886; C 0.482 3.930 -0.734; H 2.452 -1.641 4.243; H 1.512 -0.141 4.213; H 0.838 -1.611 3.514; H 3.274 -0.102 2.474; H 3.245 -1.657 0.579; H 3.500 -2.516 2.109; H 1.921 -2.558 1.316; H 1.402 2.715 3.224; H 2.832 1.697 3.087; H 2.622 3.083 2.009; H 0.654 3.837 1.379; H -1.932 2.798 0.160; H -1.707 4.418 0.840; H -1.589 2.988 1.879; H -0.030 3.426 -1.555; H 1.555 3.867 -0.921; H 0.188 4.982 -0.747"}}, {"species": "iPr-amd", "name": "the neutral radical of the N,N'-diisopropylacetamidinato ligand", "formula": "C8H17N2", "smiles": "CC([N]C(C)C)=NC(C)C", "spin": "doublet", "⟨S²⟩_in_ωB97M-V": 0.785}], "run_times": ["search over shapes, conformers and spins, with the learned potential OrbMol-v2, 3 runs (27 to 82 atoms): 97 to 1,835 s each on 4 vCPUs (AMD EPYC, Intel Xeon).", "PBE0-D3(BJ) relaxations and vibrations, in the DFT code (82 atoms): 318 s on one H200.", "single points in four functionals, with PBE0's charges and bond orders, in the DFT code (82 atoms): 92 s on one H200.", "PBE0-D3(BJ) relaxations and vibrations, in the DFT code (55 atoms): 3,631 s on 32 vCPUs (AMD EPYC).", "single points in four functionals, with PBE0's charges and bond orders, in the DFT code (55 atoms): 690 s on 32 vCPUs (AMD EPYC).", "PBE0-D3(BJ) relaxations and vibrations, in the DFT code (27 atoms): 157 s on 8 vCPUs (AMD EPYC).", "single points in four functionals, with PBE0's charges and bond orders, in the DFT code (27 atoms): 99 s on 8 vCPUs (AMD EPYC).", "PBE0-D3(BJ) single points of the two unrelaxed fragments, in the DFT code (55 atoms): 42 s on 32 vCPUs (AMD EPYC)."]}